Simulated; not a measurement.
{"formula": "HoFe6Ga6", "space_group": "Immm", "property": "electric field gradients and quadrupole couplings", "method": {"name": "r²SCAN", "program": "our DFT code", "known_error": "In our tests on 74 crystals, none a known magnet or with a U, 83 quadrupole couplings lay typically 10% from the measured ones, but small ones can be far off, and in four salts with nearly degenerate d orbitals Fe's Mössbauer splittings were mostly 1.6 to 3 times too large."}, "notes": ["The gradients are for atoms at rest. Vzz is the tensor's principal value of largest size. A coupling is the size of eQVzz/h, for the isotope's tabulated quadrupole moment Q (Stone, IAEA, INDC(NDS)-0833, 2021). A site's number counts its element's sites in the structure's order.", "The gradients are those of the magnetic state, whose order, uneven filling of the orbitals or slight distortion can give a site a gradient or an asymmetry that the structure's symmetry forbids. Where it makes a site's atoms differ, the largest is given. An NQR line leaves out the hyperfine field of that order, which would split it.", "In our tests on five metals of lanthanides with 4f in the core, each relaxed in both codes, our DFT code's and VASP's gradients at atoms other than the lanthanide and Pt differed by up to a quarter, and small ones and their asymmetries by more.", "Any hyperfine field from the 4f moments of Ho is left out.", "The remaining notes are on the crystal's structure and ground state.", "Ho is calculated as trivalent, with its 4f electrons held in the core, so their moment and levels are left out. Its PAW file is pslibrary's, regenerated with an added f projector that was set by agreement with VASP.", "r²SCAN can give a metal moments that are too large, or that the real one lacks, and can choose the wrong order."], "caution": "Some of these results are doubtful; see the notes after them.", "values": {"sites": {"Ho": {"Vzz_1e21_V_per_m2": null}, "Fe1": {"Vzz_1e21_V_per_m2": -5.94, "asymmetry": 0.83}, "Fe2": {"Vzz_1e21_V_per_m2": -5.5, "asymmetry": 0.78}, "Ga1": {"Vzz_1e21_V_per_m2": 5.93, "asymmetry": 0.27, "Vzz_axis": "along b (along its bonds to Ga and Ho)", "isotope": "69Ga", "quadrupole_coupling_size_MHz": 24.5, "highest_NQR_line_MHz": 12.4}, "Ga2": {"Vzz_1e21_V_per_m2": -10.9, "asymmetry": 0.79, "Vzz_axis": "along b", "isotope": "69Ga", "quadrupole_coupling_size_MHz": 44.9, "highest_NQR_line_MHz": 24.7}, "Ga3": {"Vzz_1e21_V_per_m2": -11.0, "asymmetry": 0.68, "Vzz_axis": "along b", "isotope": "69Ga", "quadrupole_coupling_size_MHz": 45.5, "highest_NQR_line_MHz": 24.5}}}, "structure": {"cell": {"a": 5.003, "b": 8.536, "c": 8.606}, "sites": [["Ho", "2a", 0, 0, 0], ["Fe", "4h", 0, 0.258, 0.5], ["Fe", "8k", 0.25, 0.25, 0.25], ["Ga", "4g", 0, 0.3332, 0], ["Ga", "4i", 0, 0, 0.3453], ["Ga", "4j", 0.5, 0, 0.1869]], "relaxed_in": "r²SCAN", "starting_structure": "a calculated one from the Materials Project"}, "ground_state": {"method": "r²SCAN", "program": "our DFT code", "energy_above_hull_meV_per_atom": 0, "magnetic_order_without_4f_moments": "ferromagnetic"}, "notes_on_the_results": {"notes": ["In 10²¹ V/m², Vzz comes out as −7.4 (asymmetry 0.15) at Ho. That isn't given as a value, since the 4f electrons are frozen as a round shell, which leaves out their own gradient.", "By Löwdin's projections, Ga1's p orbital along the axis of Vzz holds 0.72 electrons, and the two across it 0.84 each on average; Ga2's p orbital along the axis of Vzz holds 1.00 electrons, and the two across it 0.70 each on average; Ga3's p orbital along the axis of Vzz holds 1.01 electrons, and the two across it 0.75 each on average. These counts move charge from anions to cations, so they compare only between sites with like neighbours, and to about 0.03 electron. In our tests such counts followed large changes of a gradient, but not always those of about 10%.", "At Fe1 and Fe2, a coarser mesh of k-points may change the gradient by up to a quarter, or by 0.04 × 10²¹ V/m² where it is small.", "Where the asymmetry is near 1, Vzz's sign and axis say little."]}, "run_times": {"this_property": ["Our DFT code, r²SCAN single point with electric field gradients, 2 runs (13 atoms, spin-polarised): 62 s (500 k-points) and 95 s (1,215 k-points) on 16 vCPUs (AMD EPYC).", "Our DFT code, r²SCAN single point (13 atoms, 576 k-points, spin-polarised): 67 s on 16 vCPUs (AMD EPYC).", "Together these used 60 vCPU-minutes."]}}